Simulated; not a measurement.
{"molecule": "Si(CH2Ph)(OMe)3", "what": "How (benzyl)trimethoxysilane ionises, takes up an electron and breaks into ions, in the gas", "formula": "C10H16O3Si", "ligands": {"CH2Ph": "benzyl", "OMe": "methoxo"}, "about": "Each species is calculated as one molecule in vacuum, in its lowest form found. Molecules are chosen to fill series, and some have never been made.", "series": ["The ions of Si(OMe)3X, in the gas", "The ions of Si(CH2Ph)X3, in the gas", "Ions by the loss of X from Si(OMe)3X, in the gas", "Ions by the loss of CH2Ph from Si(CH2Ph)X3, in the gas", "Ions by the loss of OMe from Si(OMe)3X, in the gas", "Ions by the loss of X from Si(CH2Ph)X3, in the gas"], "method": {"program": "PySCF 2.15.1, with density fitting. Our own code converges most of its orbitals, by direct minimisation, moves the atoms, and does some of its sums in a faster order.", "structures": "Relaxed in ωB97X-D3(BJ) and def2-TZVP (def2-SVP on C and H past 12 atoms), with core potentials beyond Kr, and with diffuse s and p functions for an anion. Differences of its forces gave the harmonic vibrations. Hirshfeld's charges and spins rest on spherical, spin-restricted Hartree–Fock atoms in their ground configurations, with fractional fillings.", "search": "A neutral's shapes, conformers and spins were searched with the learned potential OrbMol-v2, and then with DFT. Each ion was relaxed in its likely spins, first in def2-SVP, from the neutral's structure, from forms that the potential proposed and, with up to 8 atoms, from stretched and bent ones. It's the lowest form that any start reached, even if its bonds changed. Other isomers weren't searched for, and may lie lower.", "energies": "Differences of single points on those structures, with all electrons and scalar relativity (X2C), in x2c-TZVPPall with diffuse s, p and d functions (on H, x2c-TZVPall with a diffuse s). Each electronic state is the lowest found in ωB97X-D3(BJ), and the other methods start from it. Open shells are unrestricted, and so is a singlet where that was found to lower it. The main method is ωB97M-V, whose VV10 term is added after convergence, and B2GP-PLYP is a double hybrid. Each species has the spin that is lowest in ωB97M-V, unless all three other functionals put another lower. PBE0, and r²SCAN more so, tend to spread a hole or an extra electron too widely, which makes such ions too stable. An anion counts only if it holds its electron, in ωB97M-V and at its own structure, since the energy of one that doesn't depends on the basis.", "shared_terms": "Every method's value includes the same spin–orbit shift, from two-component X2C with Boettger's screening, in a split-valence basis, with 30% exact and 70% non-collinear Slater exchange, whose spin part is scaled where a transition metal's spin would otherwise change. In tests that scaling itself lowered a state by up to 0.14 eV (2% of an ionisation energy), and which states had it isn't recorded. The shift can also miss much of a degenerate level's lowering, which matters most in small radicals of heavy metals. Adiabatic values and thresholds are for 0 K, with the same unscaled zero-point energies. Vertical ones have none. An affinity is positive where the anion lies below the neutral.", "neutrals_whose_search_was_refined_in_PBE0-D3(BJ)_in_dft": ["Si(CH2Ph)(OMe)3", "Si(OMe)3", "CH2Ph", "OCH3"]}, "checks_against_measurements": ["On 58 measured vertical ionisation energies of main-group molecules (all closed-shell, and mostly halides, hydrides and organics), ωB97M-V is off by a mean of 0.14 eV (1.3%), which passes the limit of 3% that was set beforehand, as do its trends. It had no case like this one, so this counts as unchecked.", "On 34 measured adiabatic ionisation energies of main-group molecules (mostly small hydrides, halides and alkyls, and none of Ga, In, Sn or Zn), ωB97M-V is off by a mean of 0.16 eV (1.6%), which passes the limit of 3% that was set beforehand, as do its trends. It had no case like this one, so this counts as unchecked.", "On 16 measured thresholds of dissociative ionisation (of halomethanes, three hydrides and three carbonyls), ωB97M-V is off by a mean of 0.25 eV (2.1%), which passes the limit of 3% that was set beforehand, as do its trends. It had no case like this one, so this counts as unchecked.", "Vertical affinities and the other thresholds have no check of their own."], "check_of_the_search": "120 of these molecules, of up to 25 atoms, were drawn at random and calculated again from other starts, with twice the search. Of 63 main-group ones, 59 kept their ionisation energies and adiabatic affinity within 0.05 eV (about 0.5% of an ionisation energy), and in 1 a value changed by over 0.2 eV or only one search found the ion. Of 57 with a transition metal, 54 kept their ionisation energies and adiabatic affinity within 0.05 eV (about 0.5% of an ionisation energy), and in none a value changed by over 0.2 eV or only one search found the ion.", "check_in_a_second_code": "Psi4 1.11 repeated ωB97M-V's single points for 56 small molecules drawn at random, from its own first guess and with no search for the electronic state. Of 99 adiabatic ionisation energies and affinities, 88 agree within 0.02 eV (about 0.2% of an ionisation energy, or 1% of an affinity), and 9 differ by over 0.1 eV. In 8 of those Psi4's total energies are the higher, as they would be if it stopped in a higher state. The median difference is 0.3 meV. ", "doubts": ["Some of these results are doubtful; see the notes after them."], "ionisation": {"vertical_ionisation_energy": {"eV": {"ωB97M-V": 8.52, "PBE0-D3(BJ)": 8.37, "r²SCAN-D4": 8.19, "B2GP-PLYP-D3(BJ)": 8.58}, "agreement": "They agree on its sign, and span 0.39 eV (5% of ωB97M-V's).", "of_which_eV": {"spin–orbit": 0.0}}, "adiabatic_ionisation_energy": {"eV": {"ωB97M-V": 7.97, "PBE0-D3(BJ)": 7.85, "r²SCAN-D4": 7.72, "B2GP-PLYP-D3(BJ)": 8.02}, "agreement": "They agree on its sign, and span 0.30 eV (4% of ωB97M-V's).", "of_which_eV": {"zero-point": -0.03, "spin–orbit": 0.0}}, "the_ion's_relaxation_from_the_neutral's_structure_in_ωB97M-V_eV": -0.51, "the_orbital_that_is_emptied_in_ωB97M-V": {"percent_on": {"C 2p": 91}, "rms_radius_Å": 2.1, "without_that_electron_it_is_a": "doublet"}}, "attachment": {"notes": ["At the neutral's structure, Si(CH2Ph)(OMe)3⁻ isn't bound in these calculations, so no vertical affinity is given.", "No form of Si(CH2Ph)(OMe)3⁻ was found that holds its electron and lies less than 1 eV above Si(CH2Ph)(OMe)3, in ωB97X-D3(BJ) and without zero-point energy."]}, "breaking": {"a_threshold_is": "The least energy that an electron has to bring, for two parts at rest in their lowest forms. An ion can appear later than that, since no barrier or rate of breaking is calculated, and attachment happens only at the molecule's resonances, which aren't calculated either. A negative threshold means that the step gives out energy. To break a bond into neutrals or an ion pair, an electron usually has to excite the molecule first, which can take several eV more than the energy given. Only the breaks that are listed were calculated, and another, such as one within a ligand or the loss of H2 or HX, may need less.", "breaks": [{"parts": [{"species": "Si(OMe)3", "name": "trimethoxosilicon", "spins": {"Si(OMe)3": "doublet", "Si(OMe)3⁺": "singlet", "Si(OMe)3⁻": "singlet"}, "in_ωB97M-V_eV": {"adiabatic ionisation energy": 5.95, "adiabatic electron affinity": 1.53}}, {"species": "CH2Ph", "name": "benzyl radical", "spins": {"CH2Ph": "doublet", "CH2Ph⁺": "singlet", "CH2Ph⁻": "singlet"}, "in_ωB97M-V_eV": {"adiabatic ionisation energy": 7.17, "adiabatic electron affinity": 0.87}}], "thresholds": [{"bond dissociation energy at 0 K": "Si(CH2Ph)(OMe)3 → Si(OMe)3 + CH2Ph", "eV": {"ωB97M-V": 3.74, "PBE0-D3(BJ)": 3.46, "r²SCAN-D4": 3.25, "B2GP-PLYP-D3(BJ)": 3.74}, "agreement": "They agree on its sign, and span 0.49 eV (13% of ωB97M-V's).", "of_which_eV": {"zero-point": -0.16, "spin–orbit": 0.0}}, {"dissociative ionisation": "e⁻ + Si(CH2Ph)(OMe)3 → Si(OMe)3⁺ + CH2Ph + 2 e⁻", "eV": {"ωB97M-V": 9.69, "PBE0-D3(BJ)": 9.63, "r²SCAN-D4": 9.46, "B2GP-PLYP-D3(BJ)": 9.71}, "agreement": "They agree on its sign, and span 0.25 eV (3% of ωB97M-V's).", "of_which_eV": {"zero-point": -0.11, "spin–orbit": 0.0}, "dissociation_energy_of_Si(CH2Ph)(OMe)3⁺_into_these_in_ωB97M-V_eV": 1.72}, {"dissociative ionisation": "e⁻ + Si(CH2Ph)(OMe)3 → Si(OMe)3 + CH2Ph⁺ + 2 e⁻", "eV": {"ωB97M-V": 10.91, "PBE0-D3(BJ)": 10.73, "r²SCAN-D4": 10.6, "B2GP-PLYP-D3(BJ)": 10.73}, "agreement": "They agree on its sign, and span 0.31 eV (3% of ωB97M-V's).", "of_which_eV": {"zero-point": -0.09, "spin–orbit": 0.0}, "dissociation_energy_of_Si(CH2Ph)(OMe)3⁺_into_these_in_ωB97M-V_eV": 2.93}, {"dissociative attachment": "e⁻ + Si(CH2Ph)(OMe)3 → Si(OMe)3⁻ + CH2Ph", "eV": {"ωB97M-V": 2.21, "PBE0-D3(BJ)": 2.16, "r²SCAN-D4": 2.03, "B2GP-PLYP-D3(BJ)": 2.44}, "agreement": "They agree on its sign, and span 0.41 eV (19% of ωB97M-V's).", "of_which_eV": {"zero-point": -0.23, "spin–orbit": 0.0}}, {"dissociative attachment": "e⁻ + Si(CH2Ph)(OMe)3 → Si(OMe)3 + CH2Ph⁻", "eV": {"ωB97M-V": 2.87, "PBE0-D3(BJ)": 2.64, "r²SCAN-D4": 2.46, "B2GP-PLYP-D3(BJ)": 2.76}, "agreement": "They agree on its sign, and span 0.41 eV (14% of ωB97M-V's).", "of_which_eV": {"zero-point": -0.23, "spin–orbit": 0.0}}, {"ion pair": "e⁻ + Si(CH2Ph)(OMe)3 → Si(OMe)3⁺ + CH2Ph⁻ + e⁻", "eV": {"ωB97M-V": 8.82, "PBE0-D3(BJ)": 8.82, "r²SCAN-D4": 8.68, "B2GP-PLYP-D3(BJ)": 8.74}, "agreement": "They agree on its sign, and span 0.14 eV (2% of ωB97M-V's).", "of_which_eV": {"zero-point": -0.17, "spin–orbit": 0.0}}]}, {"parts": [{"species": "Si(CH2Ph)(OMe)2", "name": "(benzyl)dimethoxosilicon", "spins": {"Si(CH2Ph)(OMe)2": "doublet", "Si(CH2Ph)(OMe)2⁺": "singlet", "Si(CH2Ph)(OMe)2⁻": "singlet"}, "in_ωB97M-V_eV": {"adiabatic ionisation energy": 5.68, "adiabatic electron affinity": 1.53}}, {"species": "OCH3", "name": "methoxy radical", "spins": {"OCH3": "doublet", "OCH3⁺": "singlet", "OCH3⁻": "singlet"}, "in_ωB97M-V_eV": {"adiabatic ionisation energy, to OCH3⁺ (rearranged)": 7.17, "adiabatic electron affinity": 1.46}, "notes": ["OCH3⁺ has 1 stretched or broken C–H bond (1.89 Å) and 1 new O–H contact at a bonding distance (0.98 Å).", "In the search's def2-SVP, the lowest form with the neutral's bonds is a triplet 3.5 eV higher, which may not be a minimum."]}], "thresholds": [{"bond dissociation energy at 0 K": "Si(CH2Ph)(OMe)3 → Si(CH2Ph)(OMe)2 + OCH3", "eV": {"ωB97M-V": 5.27, "PBE0-D3(BJ)": 4.92, "r²SCAN-D4": 4.88, "B2GP-PLYP-D3(BJ)": 5.22}, "agreement": "They agree on its sign, and span 0.39 eV (7% of ωB97M-V's).", "of_which_eV": {"zero-point": -0.2, "spin–orbit": 0.0}}, {"dissociative ionisation": "e⁻ + Si(CH2Ph)(OMe)3 → Si(CH2Ph)(OMe)2⁺ + OCH3 + 2 e⁻", "eV": {"ωB97M-V": 10.95, "PBE0-D3(BJ)": 10.8, "r²SCAN-D4": 10.81, "B2GP-PLYP-D3(BJ)": 10.96}, "agreement": "They agree on its sign, and span 0.16 eV (1% of ωB97M-V's).", "of_which_eV": {"zero-point": -0.16, "spin–orbit": 0.0}, "dissociation_energy_of_Si(CH2Ph)(OMe)3⁺_into_these_in_ωB97M-V_eV": 2.98}, {"dissociative ionisation": "e⁻ + Si(CH2Ph)(OMe)3 → Si(CH2Ph)(OMe)2 + OCH3⁺ (rearranged) + 2 e⁻", "eV": {"ωB97M-V": 12.45, "PBE0-D3(BJ)": 12.29, "r²SCAN-D4": 12.32, "B2GP-PLYP-D3(BJ)": 12.4}, "agreement": "They agree on its sign, and span 0.16 eV (1% of ωB97M-V's).", "of_which_eV": {"zero-point": -0.09, "spin–orbit": 0.0}, "dissociation_energy_of_Si(CH2Ph)(OMe)3⁺_into_these_in_ωB97M-V_eV": 4.47}, {"dissociative attachment": "e⁻ + Si(CH2Ph)(OMe)3 → Si(CH2Ph)(OMe)2⁻ + OCH3", "eV": {"ωB97M-V": 3.74, "PBE0-D3(BJ)": 3.6, "r²SCAN-D4": 3.58, "B2GP-PLYP-D3(BJ)": 3.89}, "agreement": "They agree on its sign, and span 0.31 eV (8% of ωB97M-V's).", "of_which_eV": {"zero-point": -0.29, "spin–orbit": 0.0}}, {"dissociative attachment": "e⁻ + Si(CH2Ph)(OMe)3 → Si(CH2Ph)(OMe)2 + OCH3⁻", "eV": {"ωB97M-V": 3.81, "PBE0-D3(BJ)": 3.55, "r²SCAN-D4": 3.49, "B2GP-PLYP-D3(BJ)": 3.72}, "agreement": "They agree on its sign, and span 0.32 eV (8% of ωB97M-V's).", "of_which_eV": {"zero-point": -0.23, "spin–orbit": 0.0}}, {"ion pair": "e⁻ + Si(CH2Ph)(OMe)3 → Si(CH2Ph)(OMe)2⁺ + OCH3⁻ + e⁻", "eV": {"ωB97M-V": 9.49, "PBE0-D3(BJ)": 9.43, "r²SCAN-D4": 9.43, "B2GP-PLYP-D3(BJ)": 9.46}, "agreement": "They agree on its sign, and span 0.06 eV (1% of ωB97M-V's).", "of_which_eV": {"zero-point": -0.19, "spin–orbit": 0.0}}]}], "notes": ["In ωB97M-V the lowest dissociative ionisation here is e⁻ + Si(CH2Ph)(OMe)3 → Si(OMe)3⁺ + CH2Ph + 2 e⁻, at 9.69 eV. It's the lowest in the other methods too.", "In ωB97M-V the lowest dissociative attachment here is e⁻ + Si(CH2Ph)(OMe)3 → Si(OMe)3⁻ + CH2Ph, at 2.21 eV. It's the lowest in the other methods too."]}, "structures": [{"species": "Si(CH2Ph)(OMe)3", "spin": "singlet", "in_ωB97X-D3(BJ)": {"parts": [{"part": "Si", "count": 1, "Hirshfeld_charge_e": 0.51}, {"part": "CH2Ph", "count": 1, "distances_Å": {"Si–C": 1.863}, "Hirshfeld_charge_e": -0.06}, {"part": "OMe", "count": 2, "distances_Å": {"Si–O": 1.635}, "Hirshfeld_charge_e": -0.14}, {"part": "OMe", "count": 1, "distances_Å": {"Si–O": 1.645}, "Hirshfeld_charge_e": -0.15}], "angles_degrees": {"C–Si–O": [107, 111, 113], "O–Si–O": [106, 109, 111]}, "zero_point_energy_eV": 6.805, "atoms_Å": "Si 0.000 0.000 0.000; C 2.066 -1.954 1.904; C 2.097 -3.108 2.688; C 1.860 -4.357 2.111; C 1.597 -4.440 0.742; C 1.567 -3.283 -0.039; C 1.800 -2.023 0.529; C 1.671 -0.767 -0.298; H 2.239 -0.979 2.370; H 2.305 -3.030 3.760; H 1.882 -5.262 2.724; H 1.412 -5.413 0.277; H 1.347 -3.355 -1.109; H 2.459 -0.039 -0.045; H 1.768 -0.990 -1.372; C -1.458 1.803 -1.323; O -0.244 1.078 -1.204; H -1.667 2.390 -0.411; H -2.308 1.124 -1.504; H -1.367 2.495 -2.174; C -1.608 -1.890 1.090; O -1.207 -1.093 -0.016; H -0.903 -2.722 1.250; H -1.665 -1.289 2.012; H -2.604 -2.304 0.871; C 0.768 1.816 1.818; O -0.066 0.727 1.474; H 0.724 2.618 1.060; H 1.821 1.501 1.926; H 0.430 2.226 2.782"}}, {"species": "Si(CH2Ph)(OMe)3⁺", "spin": "doublet", "⟨S²⟩_in_ωB97M-V": 0.77, "starts_relaxed": {"by the learned potential": 40, "by DFT": 3}, "in_ωB97X-D3(BJ)": {"parts": [{"part": "Si", "count": 1, "Hirshfeld_charge_e": 0.55, "Hirshfeld_spin": 0.06}, {"part": "CH2Ph", "count": 1, "distances_Å": {"Si–C": 1.949}, "Hirshfeld_charge_e": 0.68, "Hirshfeld_spin": 0.89}, {"part": "OMe", "count": 3, "distances_Å": {"Si–O": 1.611}, "Hirshfeld_charge_e": -0.07, "Hirshfeld_spin": 0.02}], "angles_degrees": {"C–Si–O": [102, 105, 109], "O–Si–O": [110, 115, 116]}, "zero_point_energy_eV": 6.774, "atoms_Å": "Si 0.000 0.000 0.000; C -2.684 -1.059 -1.950; C -3.375 -0.688 -3.077; C -2.682 -0.504 -4.298; C -1.280 -0.696 -4.381; C -0.577 -1.068 -3.262; C -1.262 -1.288 -2.013; C -0.531 -1.677 -0.838; H -3.193 -1.193 -0.993; H -4.456 -0.531 -3.038; H -3.237 -0.202 -5.191; H -0.768 -0.543 -5.333; H 0.505 -1.209 -3.297; H 0.430 -2.174 -1.030; H -1.133 -2.167 -0.060; C 0.479 -0.815 2.550; O 0.919 -0.321 1.283; H -0.557 -0.506 2.762; H 0.544 -1.914 2.566; H 1.142 -0.408 3.326; C -1.591 1.967 0.913; O -1.438 0.659 0.348; H -2.663 2.145 1.071; H -1.070 2.042 1.881; H -1.196 2.732 0.226; C 2.049 1.560 -0.914; O 0.867 0.775 -1.115; H 2.645 1.164 -0.079; H 1.772 2.605 -0.707; H 2.642 1.523 -1.838"}}], "notes_on_the_results": {"doubts": ["In the reference determinant of B2GP-PLYP-D3(BJ), CH2Ph is a mixture of spins (⟨S²⟩ is 0.95, against 0.75 for a pure doublet), which makes B2GP-PLYP-D3(BJ) less sure."]}, "run_times": ["ωB97X-D3(BJ) relaxations of a neutral species, with its vibrations, and its single points in four functionals and with spin–orbit coupling, and its ions at that structure, its Hartree–Fock orbitals and its dipole in small fields, in PySCF, 2 runs (25 to 30 atoms): 2,043 to 2,066 s each on 16 vCPUs (AMD EPYC).", "search over the ions' shapes, conformers and spins, with the learned potential OrbMol-v2, 5 runs (5 to 30 atoms): 34 to 376 s each on 4 vCPUs (AMD EPYC).", "ωB97X-D3(BJ) relaxations of a cation, with its vibrations, and its single points in four functionals and with spin–orbit coupling, in PySCF, 2 runs (25 to 30 atoms): 1,211 to 2,892 s each on 16 vCPUs (AMD EPYC).", "ωB97X-D3(BJ) relaxations of an anion, in PySCF (30 atoms): 1,066 s on 16 vCPUs (AMD EPYC).", "ωB97X-D3(BJ) relaxations of a neutral species, with its vibrations, and its single points in four functionals and with spin–orbit coupling, and its ions at that structure, its Hartree–Fock orbitals and its dipole in small fields, in PySCF, 2 runs (14 to 16 atoms): 493 to 677 s each on 8 vCPUs (AMD EPYC, Intel Xeon).", "ωB97X-D3(BJ) relaxations of a cation, with its vibrations, and its single points in four functionals and with spin–orbit coupling, in PySCF, 2 runs (14 to 16 atoms): 276 to 380 s each on 8 vCPUs (AMD EPYC).", "ωB97X-D3(BJ) relaxations of an anion, with its vibrations, and its single points in four functionals and with spin–orbit coupling, in PySCF, 2 runs (14 to 16 atoms): 333 to 639 s each on 8 vCPUs (AMD EPYC).", "search over shapes, conformers and spins, with the learned potential OrbMol-v2 (25 atoms): 87 s on 4 vCPUs (AMD EPYC).", "ωB97X-D3(BJ) relaxations of an anion, with its vibrations, and its single points in four functionals and with spin–orbit coupling, in PySCF (25 atoms): 1,431 s on 16 vCPUs (AMD EPYC).", "ωB97X-D3(BJ) relaxations of a neutral species, with its vibrations, and its single points in four functionals and with spin–orbit coupling, and its ions at that structure, its Hartree–Fock orbitals and its dipole in small fields, in PySCF (5 atoms): 64 s on 4 vCPUs (AMD EPYC).", "ωB97X-D3(BJ) relaxations of a cation, with its vibrations, and its single points in four functionals and with spin–orbit coupling, in PySCF (5 atoms): 71 s on 4 vCPUs (AMD EPYC).", "ωB97X-D3(BJ) relaxations of an anion, with its vibrations, and its single points in four functionals and with spin–orbit coupling, in PySCF (5 atoms): 70 s on 4 vCPUs (AMD EPYC)."]}